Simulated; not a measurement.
{"formula": "Mg4Rh", "space_group": "I4/m", "property": "plasma frequency and Fermi velocity", "method": {"name": "r²SCAN", "program": "The DFT code and BoltzTraP2 26.3.1", "known_error": "In our tests on 28 metals, its plasma frequencies missed the measured ones by 13% in the median and were mostly too high, most of all in the magnets Fe and FeSn, at 1.7 and 2.6 times the measured."}, "notes": ["BoltzTraP2 interpolated the bands from 791 irreducible k-points. The sums over the Fermi surface are at 300 K, without spin–orbit coupling. The plasma frequency is Drude's, unscreened. All electrons are taken to have one mean free path λ, which isn't calculated. Correlations that make electrons heavier are left out."], "values": {"plasma_frequency_eV": 4.8, "rms_fermi_velocity_1e5_m_per_s": 7.23, "resistivity_times_mean_free_path_1e-16_ohm_m2": 17.0, "lowest_plasma_frequency_eV": 4.0, "highest_plasma_frequency_eV": 5.15, "resistivity_times_mean_free_path_along_best_axis_1e-16_ohm_m2": 15.3, "resistivity_times_mean_free_path_along_worst_axis_1e-16_ohm_m2": 21.6}, "structure": {"cell": {"a": 7.704, "c": 3.191}, "sites": [["Mg", "8h", 0.2319, 0.4215, 0], ["Rh", "2a", 0, 0, 0]], "relaxed_in": "r²SCAN", "starting_structure": "a calculated one from the Alexandria database"}, "ground_state": {"method": "r²SCAN", "program": "dft", "energy_above_hull_meV_per_atom": 9, "magnetic_order": "none"}, "notes_on_the_results": {"notes": ["The plasma frequency is 5.15 eV in the ab plane and 4.00 along c, with a root mean square of 4.80. On their own k-mesh, these sums have 0.32 states per eV and atom at the Fermi level.", "The resistivity times λ is 15.3 × 10⁻¹⁶ Ω m² in the ab plane and 21.6 along c, with a harmonic mean of 17.0."]}, "run_times": {"this_property": ["r²SCAN single point with band energies, 4 runs (5 atoms, 648 k-points): from 11 s (bands at 143 k-points) to 16 s (bands at 320 k-points) on 4 vCPUs (AMD EPYC), summing to 58 s.", "r²SCAN single point with band energies (5 atoms, 648 k-points, bands at 791 k-points): 10 s on 16 vCPUs (AMD EPYC).", "BoltzTraP2, band interpolation and Boltzmann transport, 3 runs (5 atoms, 4 bands): from 8 s (143 irreducible k-points) to 8 s (791 irreducible k-points) on 4 vCPUs (AMD EPYC), summing to 24 s.", "Together these used 8.1 vCPU-minutes."]}}